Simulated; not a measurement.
{"formula": "Au8GaSb2", "space_group": "C2/m", "property": "Mössbauer parameters", "of": {"nucleus": "197Au"}, "method": {"name": "r²SCAN", "program": "dft", "known_error": "Those of linear gold(I) were 11 to 38% too small, and those of square-planar gold(III) up to 1.9 mm/s off, most of all where the measured one is near zero."}, "notes": ["Spin–orbit coupling is left out, which can move the gradients at and beside Au and Sb. In our tests it moved some heavy elements' by next to nothing, and Bi's in Bi₂Se₃ by over half."], "structure": {"cell": {"a": 18.418, "b": 3.739, "c": 6.653, "beta": 95.6}, "sites": [["Au", "4i", 0.0768, 0, 0.4583], ["Au", "4i", 0.1798, 0, 0.1772], ["Au", "4i", 0.3076, 0, 0.5058], ["Au", "4i", 0.4811, 0, 0.2588], ["Ga", "2a", 0, 0, 0], ["Sb", "4i", 0.3376, 0, 0.1116]], "relaxed_in": "r²SCAN", "starting_structure": "a calculated one from the Alexandria database"}, "values": {"sites": {"Au1": {"isomer_shift_mm_per_s": null, "quadrupole_splitting_mm_per_s": -1.52, "Vzz_1e21_V_per_m2": -13.7, "asymmetry": 0.53, "Vzz_axis": "towards a neighbouring Au"}, "Au2": {"isomer_shift_mm_per_s": null, "quadrupole_splitting_mm_per_s": -1.89, "Vzz_1e21_V_per_m2": -17.8, "asymmetry": 0.11, "Vzz_axis": "along c"}, "Au3": {"isomer_shift_mm_per_s": null, "quadrupole_splitting_mm_per_s": 0.73, "Vzz_1e21_V_per_m2": 6.87, "asymmetry": 0.14, "Vzz_axis": "at 31° to its shortest bond (to Sb)"}, "Au4": {"isomer_shift_mm_per_s": null, "quadrupole_splitting_mm_per_s": 1.05, "Vzz_1e21_V_per_m2": 9.55, "asymmetry": 0.46, "Vzz_axis": "at 56° to its shortest bond (to Ga)"}}}, "ground_state": {"method": "r²SCAN", "program": "dft", "energy_above_hull_meV_per_atom": 69, "magnetic_order": "none"}, "notes_on_the_results": {"notes": ["The parameters are for atoms at rest. Velocities are for the γ ray of 77.3 keV. The splitting has the sign of eQVzz, for the ground level's tabulated quadrupole moment Q of +547 mb (Stone, IAEA, INDC(NDS)-0833, 2021). A site's number counts its element's sites in the structure's order.", "At Au1 the isomer shift comes out as +0.60 mm/s.", "At Au2 the isomer shift comes out as +2.34 mm/s.", "At Au3 the isomer shift comes out as +0.91 mm/s.", "At Au4 the isomer shift comes out as +2.36 mm/s.", "By Löwdin's projections in the DFT code, Au1's d orbitals hold 9.75 electrons, and dxy + dx²−y² − (dxz + dyz)/2 − dz² is +0.02, with z along the axis of Vzz; Au2's d orbitals hold 9.65 electrons, and dxy + dx²−y² − (dxz + dyz)/2 − dz² is +0.06, with z along the axis of Vzz; Au4's d orbitals hold 9.65 electrons, and dxy + dx²−y² − (dxz + dyz)/2 − dz² is −0.03, with z along the axis of Vzz. These counts move charge from anions to cations, so they compare only between sites with like neighbours, and to about 0.03 electron. A positive imbalance makes Vzz more positive, but uneven p orbitals, which aren't counted, often outweigh it.", "The isomer shift is against a source in Pt, from the density at the nucleus by a straight line that is fitted to the measured shifts of 12 sites. It misses those by nearly a fifth of their range, so the shift isn't given as a value."]}, "run_times": {"this_property": ["r²SCAN single point with electric field gradients (11 atoms, 864 k-points): 57 s on 16 vCPUs (Intel Xeon).", "r²SCAN single point with electric field gradients on a coarser k-mesh as a check (11 atoms, 392 k-points): 79 s on 4 vCPUs (Intel Xeon).", "r²SCAN single point (11 atoms, 392 k-points): 28 s on 16 vCPUs (Intel Xeon).", "Together these used 28 vCPU-minutes."]}}